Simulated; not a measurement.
{"formula": "C5H4CdN2O5", "space_group": "P2_1/c", "property": "effective masses", "method": {"name": "r²SCAN+rVV10 without spin–orbit coupling or phonons, as the bare bands' conductivity masses, averaged over each edge's carriers at 300 K", "program": "The DFT code and BoltzTraP2 26.3.1"}, "notes": ["The layers lie in the bc plane.", "A carrier's mass is the harmonic mean over directions.", "The distance to the next band is the least at one k-point, among the states within 0.1 eV of the edge.", "The remaining notes are on the crystal's structure and ground state.", "The gap in r²SCAN+rVV10 is typically 20 to 30% too narrow, by our tests."], "caution": "Some of these results are doubtful; see the notes after them.", "values": {"electron_mass_mₑ": 3.8, "electron_masses_by_direction_mₑ": {"at 9° from c": 1.9, "along b": 4.8, "at 9° from the normal to the bc plane": 20}, "electron_mass_within_layers_mₑ": 2.8, "electron_density_of_states_mass_mₑ": 4.6, "effective_density_of_conduction_states_at_300_K_per_cm3": 2.5e+20, "conduction_bottom_at": "Γ", "distance_to_the_next_conduction_band_eV": 0.0, "hole_mass_mₑ": 4.2, "hole_masses_by_direction_mₑ": {"at 3° from a": 1.6, "along b": 16, "at 3° from the normal to the ab plane": 39}, "hole_mass_within_layers_mₑ": 15, "hole_density_of_states_mass_mₑ": 6.5, "effective_density_of_valence_states_at_300_K_per_cm3": 4.2e+20, "valence_top_at": "Γ", "distance_to_the_next_valence_band_eV": 0.0}, "structure": {"cell": {"a": 6.275, "b": 9.92, "c": 10.862, "beta": 109.76}, "sites": [["Cd", "4e", 0.0557, 0.0693, 0.1684], ["C", "4e", 0.0872, 0.2186, 0.8958], ["C", "4e", 0.1874, 0.1544, 0.4618], ["C", "4e", 0.2378, 0.5617, 0.9625], ["C", "4e", 0.3102, 0.1176, 0.5895], ["C", "4e", 0.4264, 0.1887, 0.7141], ["O", "4e", 0.0155, 0.2176, 0.7737], ["O", "4e", 0.0721, 0.1164, 0.9636], ["O", "4e", 0.3187, 0.6271, 0.4331], ["O", "4e", 0.4082, 0.1833, 0.2164], ["O", "4e", 0.458, 0.6166, 0.6931], ["N", "4e", 0.1471, 0.0409, 0.3849], ["N", "4e", 0.3367, 0.5193, 0.0855], ["H", "4e", 0.2368, 0.6655, 0.9322], ["H", "4e", 0.3848, 0.6214, 0.5291], ["H", "4e", 0.4379, 0.6206, 0.3949], ["H", "4e", 0.4269, 0.5804, 0.1635]], "relaxed_in": "r²SCAN+rVV10", "starting_structure": "a measured one from the Crystallography Open Database"}, "ground_state": {"method": "r²SCAN+rVV10", "program": "dft", "energy_above_hull_meV_per_atom": 119, "magnetic_order": "none"}, "notes_on_the_results": {"on_the_method": {"known_error": "We have no test on bands as narrow as its electrons' and holes', whose masses depend strongly on the functional, and whose real carriers often hop as small polarons."}}, "run_times": {"this_property": ["r²SCAN+rVV10 single point with band energies, 7 runs (68 atoms, 20 k-points): from 10 s (bands at 1 k-point) to 1.8 min (bands at 320 k-points) on 16 vCPUs (AMD EPYC), summing to 5.9 min.", "BoltzTraP2, band interpolation and Boltzmann transport (68 atoms, 8 bands, 471 irreducible k-points): 10 s on 4 vCPUs (AMD EPYC).", "Together these used 95 vCPU-minutes."]}}